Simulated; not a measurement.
{"formula": "VNCl4", "space_group": "P-1", "property": "band gap", "method": {"name": "HSE06, without phonons or spin–orbit coupling, but for the values that name the coupling", "program": "dft", "known_error": "We have no test on such crystals, and in our tests on other compounds of early transition metals HSE06 was usually wider than the measured gap, mostly an edge of absorption, by 0.4 to 1.0 eV."}, "notes": ["HSE06's band edges were sought on its k-mesh, at points where the ground state's bands lie at or near their edges, and where its own levels pointed to a narrower gap. So a place that symmetry doesn't fix is usually taken from those bands, and is only rough.", "Coordinates of k are in the reciprocal axes of the conventional cell."], "structure": {"cell": {"a": 5.886, "b": 7.061, "c": 7.564, "alpha": 108.3, "beta": 95.29, "gamma": 112.06}, "sites": [["V", "2i", 0.2348, -0.0012, 0.3457], ["N", "2i", 0.4085, 0.148, 0.2408], ["Cl", "2i", 0.0181, 0.2058, 0.4471], ["Cl", "2i", 0.0571, 0.2681, 0.909], ["Cl", "2i", 0.4008, 0.6924, 0.8404], ["Cl", "2i", 0.4529, 0.7742, 0.3443]], "relaxed_in": "r²SCAN+U+rVV10 (U = 1 eV on V)", "starting_structure": "a calculated one from the Materials Project"}, "values": {"band_gap_eV": 2.62, "gap_type": "indirect", "valence_top_at": "zone-boundary point k = (0, 0.5, −0.5)", "conduction_bottom_at": "zone-boundary point k = (0, 0, 0.5)", "least_direct_gap_eV": 2.72, "least_direct_gap_at": "near k = (0.13, 0.41, −0.33)", "band_gap_with_spin_orbit_eV": 2.62}, "ground_state": {"method": "r²SCAN+U+rVV10", "program": "dft", "energy_above_hull_meV_per_atom": 329, "band_gap_eV": 1.61, "magnetic_order": "none"}, "notes_on_the_results": {"notes": ["Spin–orbit coupling doesn't change the gap in r²SCAN on this structure, and so is taken not to change HSE06's."]}, "run_times": {"this_property": ["HSE06 single point with band energies (12 atoms, 48 k-points, bands at 7 k-points): 19 s on 16 vCPUs (AMD EPYC).", "r²SCAN single point (12 atoms, 48 k-points): 9 s on 4 vCPUs (AMD EPYC).", "r²SCAN single point (12 atoms, 160 k-points): 9 s on 16 vCPUs (AMD EPYC).", "r²SCAN single point with band energies, 2 runs (12 atoms, 48 k-points): 8 s (bands at 59 k-points) and 10 s (bands at 155 k-points) on 16 vCPUs (AMD EPYC).", "r²SCAN single point with band energies (12 atoms, 48 k-points, bands at 30 k-points): 12 s on 4 vCPUs (AMD EPYC).", "r²SCAN+SOC single point with band energies (12 atoms, 48 k-points, with a search for the band edges over many further k-points): 11 s on 16 vCPUs (AMD EPYC).", "Together these used 17 vCPU-minutes.", "Of these, the runs added for a hybrid functional (methods run: HSE06) used 5.1 vCPU-minutes.", "Of these, the runs added for a study of the band edges with spin–orbit coupling (methods run: r²SCAN, r²SCAN+SOC) used 12 vCPU-minutes.", "A calculation may also rest on runs that weren't added for it."]}}